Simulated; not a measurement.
{"formula": "C22H24N4NiO8", "space_group": "P-1", "property": "effective masses", "method": {"name": "r²SCAN+rVV10 without spin–orbit coupling or phonons, as the bare bands' conductivity masses, averaged over each edge's carriers at 300 K", "program": "The DFT code and BoltzTraP2 26.3.1", "known_error": "We have no test on magnets or on bands as narrow as its electrons', whose masses depend strongly on the functional, and whose real carriers often hop as small polarons."}, "notes": ["A carrier's mass is the harmonic mean over directions.", "The distance to the next band is the least at one k-point, among the states within 0.1 eV of the edge.", "A density-of-states mass is that of one band with both spins which would hold as many carriers.", "The moments are held in their order, which a real crystal may have lost at 300 K. Another order, even of nearly the same energy, can halve or double a heavy mass.", "Values are capped at 50 mₑ. A heavier mass is only rough, and the interpolation's noise can make it far too light.", "Coordinates of k are in the reciprocal axes of the conventional cell.", "The remaining notes are on the crystal's structure and ground state.", "Without a U, the gap in r²SCAN+rVV10 of a compound with moments on an open d shell can be several times too narrow.", "r²SCAN+rVV10 can choose the wrong magnetic order, or give one to a crystal that really has none."], "caution": "Some of these results are doubtful; see the notes after them.", "structure": {"cell": {"a": 7.281, "b": 8.832, "c": 9.171, "alpha": 78.99, "beta": 80, "gamma": 69.93}, "sites": [["N", "2i", 0.1453, 0.9513, 0.7916], ["N", "2i", 0.2946, 0.7902, 0.6168], ["H", "2i", 0.0438, 0.297, 0.7051], ["H", "2i", 0.0495, 0.5988, 0.0398], ["H", "2i", 0.1147, 0.4118, 0.44], ["H", "2i", 0.2305, 0.6936, 0.8441], ["H", "2i", 0.2154, 0.7088, 0.1018], ["H", "2i", 0.2352, 0.4378, 0.0428], ["H", "2i", 0.2717, 0.2355, 0.2478], ["H", "2i", 0.2797, 0.7284, 0.3464], ["H", "2i", 0.3692, 0.8007, 0.0687], ["H", "2i", 0.3711, 0.9352, 0.3101], ["H", "2i", 0.3866, 0.0507, 0.9081], ["H", "2i", 0.4596, 0.4744, 0.2444], ["Ni", "1a", 0, 0, 0], ["C", "2i", 0.1131, 0.218, 0.6204], ["C", "2i", 0.153, 0.2813, 0.4724], ["C", "2i", 0.1647, 0.0491, 0.6557], ["C", "2i", 0.2243, 0.8006, 0.763], ["C", "2i", 0.2441, 0.1805, 0.362], ["C", "2i", 0.2573, 0.949, 0.5436], ["C", "2i", 0.2994, 0.1621, 0.9579], ["C", "2i", 0.2994, 0.0123, 0.3956], ["C", "2i", 0.3785, 0.63, 0.4129], ["C", "2i", 0.3976, 0.6435, 0.5577], ["C", "2i", 0.481, 0.4864, 0.3551], ["O", "2i", 0.1197, 0.1815, 0.9985], ["O", "2i", 0.1618, 0.5339, 0.093], ["O", "2i", 0.2276, 0.8166, 0.1009], ["O", "2i", 0.3854, 0.2593, 0.9701]], "relaxed_in": "r²SCAN+rVV10", "starting_structure": "a measured one from the Crystallography Open Database"}, "values": {"electron_mass_mₑ": 12, "electron_masses_by_direction_mₑ": {"at 7° from the normal to the bc plane": 7.5, "at 9° from b": 10, "at 9° from the normal to the ab plane": "over 50"}, "electron_density_of_states_mass_mₑ": 8.9, "effective_density_of_conduction_states_at_300_K_per_cm3": 6.7e+20, "conduction_bottom_at": "zone-boundary point k = (0.5, 0, 0)", "distance_to_the_next_conduction_band_of_its_spin_eV": 0.0, "distance_to_the_conduction_bottom_of_the_other_spin_eV": 0.02, "hole_mass_mₑ": 2.0, "hole_masses_by_direction_mₑ": {"at 5° from [1−1−1]": 0.82, "at 6° from [11−1]": 4.7, "at 23° from [101]": 25}, "hole_density_of_states_mass_mₑ": 2.2, "effective_density_of_valence_states_at_300_K_per_cm3": 8.4e+19, "valence_top_at": "Γ", "distance_to_the_next_valence_band_of_its_spin_eV": 0.29, "distance_to_the_valence_top_of_the_other_spin_eV": 0.12}, "ground_state": {"method": "r²SCAN+rVV10", "program": "dft", "energy_above_hull_meV_per_atom": 154, "magnetic_order": "ferromagnetic", "kind_of_order_is_decided_in_this_method": false}, "notes_on_the_results": {"notes": ["Electrons, whose edge lies at the zone-boundary point k = (0.5, 0, 0): 7.50 mₑ at 7° from the normal to the bc plane, 10.0 at 9° from b and 60 at 9° from the normal to the ab plane, with a harmonic mean of 12.0. Their density-of-states mass, that of one band with both spins which would hold as many carriers as all their valleys do, is 8.89 mₑ. At the edge's own wavevector, the next band of its spin lies 0.15 eV higher. Among the states within 0.1 eV of the edge, that vertical distance falls to zero. The other spin's edge lies about 0.02 eV higher.", "HSE06 puts the conduction bottom at Γ, so the electrons' masses may differ from these.", "The remaining notes are on the crystal's structure and ground state.", "Its volume ends 5% smaller than in the measured structure from which it began. The calculation leaves out thermal and zero-point expansion.", "The magnetic order is undecided, since the lowest states are too close to rank with confidence. The spins lie 7.3 Å or more apart and hardly couple, so they would be paramagnetic at all but the lowest temperatures."]}, "run_times": {"this_property": ["r²SCAN+rVV10 single point with band energies, 5 runs (59 atoms, 80 k-points, spin-polarised): from 77 s (bands at 61 k-points) to 4.2 min (bands at 320 k-points) on 16 vCPUs (AMD EPYC), summing to 12 min.", "BoltzTraP2, band interpolation and Boltzmann transport (59 atoms, 11 bands, 595 irreducible k-points): 7 s on 4 vCPUs (Intel Xeon).", "Together these used 3.2 vCPU-hours."]}}